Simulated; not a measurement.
{"fragment": "(CH3)3CNH2", "formula": "C4H11N", "covered_by": "F*, 12 in the cell, or 11.8 a nm²", "face": "Ru(0001)", "about": "Part of a network of reactions for the thermal atomic layer deposition of Ru on itself. The slab was cut from the crystal at rev-vdW-DF2's lattice (a = 2.711, c = 4.276 Å), and is 6.4 Å thick, with its lowest 50% of atoms held. In rev-vdW-DF2's tests of this slab with Cl, CO and an adatom, a finer k-mesh than the energies' moved an energy of adsorption by up to 0.01 eV (0.5%), a wider cell (where the site was the same) by 0.01 eV (0.6%), and more held layers by 0.07 eV (3.3%), where the percentages are of those energies' mean size.", "method": "Plane-wave PAW DFT in our DFT code. rev-vdW-DF2 made the structures and vibrations, from starts that learned potentials proposed, and r²SCAN+rVV10, optB88-vdW and RPBE are single points on those structures. optB88-vdW is close kin to rev-vdW-DF2, so their agreement shows little. RPBE has no dispersion, so it binds large fragments too weakly, to the slab and to each other. A star marks what is adsorbed. Energies are electronic, with no zero-point energy unless they say so. PET-MAD ran with D3 dispersion. The slab is Ru64, with its lowest 32 atoms held, in a cell of 1.02 nm² by 25 Å, with a dipole correction. Its k-mesh is 2×2 shifted for structures and 3×3 shifted for energies, which are extrapolated from a Gaussian smearing of 0.2 eV. Each energy had a search for lower electronic states. rev-vdW-DF2's also tested for a magnet, and the other methods have spin only where it found one. In a bond or a structure the slab's atoms are marked (s) and the layer's (l), and z is from the slab's highest atom under the layer alone. Atoms count as bonded within 1.22 times the sum of their covalent radii plus 0.1 Å, and hollows of different stacking aren't told apart. Wavenumbers are with the slab held still, so by the reduced mass the stretch of a bond to one of its atoms is too low, by up to about half where that atom is much the lighter. The layer is held still too, so the stretch of a heavy atom's bond to one of its light atoms can be several times too low. The layer's copies are spectators, and whatever the equation names is added to them. Every structure has that same count, which stay whole on the slab but are arranged anew, and its energy is taken against the layer alone, as its own search arranged it, which needn't be the lowest way. What is added can squeeze the spectators into the rest of a small cell, which can cost more than on a wide face at this coverage. Only a metal atom that is added, bare or in a complex, may bond to spectators, and not if one of its ligands is their like. Any other bond to one counts as another species, and so as another step. Whether such a layer would form, or last at a process's temperature, isn't tested here.", "the_layer_alone_in_rev-vdW-DF2": {"copies_by_their_bonds": {"F to 3 Ru": 8, "F to 1 Ru": 4}}, "known_errors": ["Against 9 binding energies of H, O and small molecules on Ru, Rh and Ir, derived from measurements, the mean absolute error was 0.33 eV (29% of the mean size) in rev-vdW-DF2, 0.49 (43%) in r²SCAN+rVV10, 0.33 (29%) in optB88-vdW and 0.29 (25%) in RPBE. In rev-vdW-DF2, all of them were too strong. RPBE's error is mostly that of NH₃ and two alkanes, which it binds too weakly or not at all. In rev-vdW-DF2, 7 differences between them of over 0.2 eV (0.61 on average) were 25% off, and 100% had the right sign. So rev-vdW-DF2 missed our pass mark (0.2 eV and 25%, with differences under 50% off and 85% right in sign). Trends between faces are barely tested. No measured case had a halogen, a precursor or a large ligand, or was on Mo or a compound.", "That check is of clean faces. Among spectators only two values were checked, water's binding among O on Ru and CO's barrier to burning among O on Rh (with 0.44 of a layer, against the measured 0.5), and the mean absolute error was 0.18 eV (20% of the mean size) in rev-vdW-DF2, 0.33 (37%) in r²SCAN+rVV10, 0.18 (21%) in optB88-vdW and 0.27 (30%) in RPBE. These are too few for a pass.", "A lower arrangement may exist. A fragment that is no step's reactant has seldom had such a start.", "Of 161 random states and tops on covered faces, a search twice as long from another seed found one lower by over 0.1 eV for 29 (18%), by 1.12 eV at most, and only a higher one for 25. It found one for 1 of the 2 that had none.", "In 14 random cases with no spin in the narrower cells, VASP's r²SCAN+rVV10 gave the saddles' heights over their two ends within 0.008 eV of this program's on average (1.0% of their mean size), and 0.04 eV at worst."], "search": "The learned potential PET-MAD relaxed 72 starts, and then 32 changes to the lowest. Another learned potential relaxed the lowest again. DFT relaxed 3 of the proposed structures.", "reaction": "(CH3)3CNH2(g) → (CH3)3CNH2*", "its_energy_eV": {"covered": {"rev-vdW-DF2": -1.91, "r²SCAN+rVV10": -2.04, "optB88-vdW": -2.04, "RPBE": -0.54, "range": "1.50 eV, 92% of their mean size (0.13 eV without RPBE)", "signs": "agree"}, "clean": {"rev-vdW-DF2": -1.44, "r²SCAN+rVV10": -1.65, "optB88-vdW": -1.48, "RPBE": -0.3}}, "rise_from_the_clean_face_eV": {"rev-vdW-DF2": -0.47, "r²SCAN+rVV10": -0.39, "optB88-vdW": -0.56, "RPBE": -0.23, "range": "0.33 eV, 80% of their mean size (0.17 eV without RPBE)", "signs": "agree"}, "in_rev-vdW-DF2": {"bonded": "N to 1 Ru", "bonded_on_the_clean_face": "N to 1 Ru", "bonds_to_the_slab_Å": {"N14–Ru(s)": [2.23]}, "own_bonds_Å": {"C1–C5": 1.52, "C5–C6": 1.54, "C5–C10": 1.52, "C5–N14": 1.54}, "bader_charge_e": 0.4, "bader_charges_e": {"C1": 0.02, "C5": 0.27, "C6": 0.02, "C10": 0.02, "N14": -0.99}, "work_function_eV": {"the_layer_alone": 7.5, "with_it": 6.49}, "wavenumbers_cm-1": "66 98 106 156 158 191 215 286 288 316 378 393 454 520 620 702 809 905 921 937 1009 1012 1144 1169 1176 1299 1349 1356 1363 1389 1422 1428 1429 1448 1459 1462 1518 2943 2970 2976 3017 3022 3035 3038 3074 3078 3203 3250", "to_the_nearest_spectators_Å": ["H16–F(l) 1.83", "H15–F(l) 1.83", "H11–F(l) 2.21"], "structure_Å": "C1 0.00 0.00 3.82; H2 0.37 0.26 4.82; H3 0.74 0.36 3.10; H4 -0.06 -1.09 3.75; C5 -1.36 0.66 3.63; C6 -2.35 0.07 4.65; H7 -1.99 0.28 5.67; H8 -3.35 0.52 4.55; H9 -2.44 -1.02 4.54; C10 -1.28 2.17 3.82; H11 -2.26 2.64 3.76; H12 -0.61 2.64 3.09; H13 -0.86 2.36 4.82; N14 -2.00 0.29 2.28; H15 -2.14 -0.74 2.34; H16 -2.96 0.67 2.34; Ru(s) -1.83 0.39 0.06; F(l) -4.72 0.44 1.88; F(l) -3.23 -2.14 1.88; F(l) -3.36 2.88 1.86"}, "run_times": ["a search for a fragment's layers with the learned potential PET-MAD (88 atoms): 1,569 s on 16 vCPUs (AMD EPYC).", "anneals by molecular dynamics, and relaxations with a learned potential, and not DFT (76 atoms): 120 s on one shared H100.", "relaxations with a learned potential, and not DFT, 2 runs (76 to 92 atoms): 1 to 2 s each on one shared H100.", "rev-vdW-DF2 relaxation of a slab in our DFT code, 7 runs (76 to 92 atoms): 44 to 204 s each on 16 vCPUs (AMD EPYC, Intel Xeon).", "rev-vdW-DF2 single point on a slab in our DFT code, with a search for lower electronic states, 4 runs (76 to 92 atoms): 115 to 810 s each on 16 vCPUs (AMD EPYC, Intel Xeon).", "a search for a fragment's poses with the learned potential PET-MAD (80 atoms): 494 s on 16 vCPUs (AMD EPYC).", "a search for a fragment's poses among spectators with the learned potential PET-MAD (92 atoms): 438 s on 16 vCPUs (Intel Xeon).", "r²SCAN+rVV10 single point on a slab in our DFT code, with a search for lower electronic states, 2 runs (76 to 92 atoms): 130 to 192 s each on 16 vCPUs (AMD EPYC).", "optB88-vdW single point on a slab in our DFT code, with a search for lower electronic states, 2 runs (76 to 92 atoms): 114 to 162 s each on 16 vCPUs (Intel Xeon).", "RPBE single point on a slab in our DFT code, with a search for lower electronic states, 2 runs (76 to 92 atoms): 51 to 78 s each on 16 vCPUs (AMD EPYC).", "rev-vdW-DF2 force constants of an adsorbate by finite differences in our DFT code, 3 runs (92 atoms): 1,106 to 2,188 s each on 16 vCPUs (Intel Xeon)."]}